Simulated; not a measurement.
{"formula": "LaPtCu", "space_group": "P6_3/mmc", "property": "relaxed structure and formation energy", "method": {"name": "r²SCAN", "program": "our DFT code", "known_error": "On alloys and other crystals with few anions or none in our tests, it missed measured formation enthalpies by 0.05 eV per atom and volumes by 1.5% on average. Its competing phases and elements may have used any of our builds. Put on one zero, their energies agreed within 0.13 meV per atom in nine of ten, but about one magnetic run in fifty ended in another state."}, "notes": ["A learned potential took the relaxation's first steps, and DFT finished it. No distortion of lower symmetry was looked for, except any that an order of spins or orbitals brings, so the crystal may be unstable against one.", "The values with spin–orbit coupling rest on a further run, with no atom moved. All the others leave it out. In our tests on six compounds, our DFT code and VASP differed by 0.01 eV per atom on average in the coupling's effect on the formation energy.", "The hull is built from a list of measured and predicted phases of these elements, in the same method. Most of those were relaxed by a learned potential and then loosely by DFT, which in a few left the potential's cell as it was.", "In our tests the cohesive energies of 22 transition metals missed by 0.4 eV per atom on average, and a compound carries its elements' errors in proportion.", "The states at the Fermi level are averaged over about 0.1 eV.", "The formation energy is relative to double hcp La, fcc Pt and fcc Cu.", "Our list of phases has no other structure of this formula, so none was compared."], "structure": {"cell": {"a": 4.379, "c": 7.78}, "sites": [["La", "2a", 0, 0, 0], ["Pt", "2c", "1/3", "2/3", 0.25], ["Cu", "2d", "1/3", "2/3", 0.75]], "relaxed_in": "r²SCAN", "before_relaxation": {"source": "a calculated one from the Alexandria database", "space_group": "P6_3/mmc", "cell": {"a": 4.412, "c": 7.772}, "sites": [["La", "2a", 0, 0, 0], ["Pt", "2c", "1/3", "2/3", 0.25], ["Cu", "2d", "1/3", "2/3", 0.75]]}}, "values": {"formation_energy_eV_per_atom": -0.812, "energy_above_hull_meV_per_atom": 36, "cohesive_energy_eV_per_atom": 5.31, "band_gap_eV": 0.0, "states_at_fermi_level_per_eV_per_atom": 0.59, "unenhanced_sommerfeld_coefficient_mJ_per_K2_per_mol_of_atoms": 1.4, "density_g_per_cm3": 10.22, "volume_Å3_per_atom": 21.53, "magnetic_order": "none", "formation_energy_with_spin_orbit_eV_per_atom": -0.79, "band_gap_with_spin_orbit_eV": 0.0, "states_at_fermi_level_with_spin_orbit_per_eV_per_atom": 0.59, "dimensions_of_bonding": 3, "is_polar": false, "nearest_neighbours_Å": {"Pt–Cu": 2.53, "La–Cu": 3.19}, "neighbours": {"La": "6 Cu at 3.19 Å, 6 Pt at 3.19 Å and 2 La at 3.89 Å", "Pt": "3 Cu at 2.53 Å and 6 La at 3.19 Å", "Cu": "3 Pt at 2.53 Å and 6 La at 3.19 Å"}, "lowest_mixture_of_other_formulas": [{"formula": "LaPt", "space_group": "Cmcm", "share_of_atoms": 0.667, "formation_energy_eV_per_atom": -1.273, "structure_is_from": "the Materials Project"}, {"formula": "Cu", "share_of_atoms": 0.333}], "energy_above_that_mixture_meV_per_atom": 36}, "notes_on_the_results": {"notes": ["The relaxed crystal is itself among the listed phases, one from Alexandria.", "No lower state came from starting with parallel or opposed spins."]}, "run_times": {"relaxation_and_ground_state": ["The learned potential PET-MAD, first guess at the structure, which DFT may not use (6 atoms): 11 s on 4 vCPUs (AMD EPYC).", "Our DFT code, r²SCAN single point, 9 runs: from 9 s (6 atoms, 320 k-points, spin-polarised, light settings) to 67 s (12 atoms, 192 k-points, spin-polarised, light settings) on 4 vCPUs (Intel Xeon), summing to 2.9 min.", "Our DFT code, r²SCAN single point, 2 runs (12 atoms, 160 k-points, spin-polarised, light settings): 7 to 10 s each on 16 vCPUs (AMD EPYC).", "Our DFT code, r²SCAN relaxation (6 atoms, 405 k-points, 4 steps): 13 s on 4 vCPUs (Intel Xeon).", "Our DFT code, r²SCAN single point with band energies (6 atoms, 405 k-points, bands at 155 k-points): 30 s on 4 vCPUs (Intel Xeon).", "Our DFT code, r²SCAN single point with density of states (6 atoms, 196 k-points, 1,568-point k-mesh for the density of states): 11 s on 4 vCPUs (Intel Xeon).", "Our DFT code, r²SCAN+SOC single point with density of states (6 atoms, 196 k-points, 1,568-point k-mesh for the density of states): 15 s on 16 vCPUs (AMD EPYC).", "Together these used 24 vCPU-minutes."]}}